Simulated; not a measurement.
{"fragment": "SiHCl", "formula": "SiHCl", "face": "Mo₃Si(110)", "about": "Part of a network of reactions for the thermal atomic layer deposition of Mo3Si on itself. The slab was cut from the crystal at rev-vdW-DF2's lattice (a = 4.891 Å), and is 6.7 Å thick, with its lowest 44% of atoms held and Si outermost. In rev-vdW-DF2 it had the lowest surface energy of 15 endings of 5 low-index faces that aren't polar, each in its smallest cell, at chemical potentials midway between those of the film's equilibria with its two neighbouring solids. In rev-vdW-DF2's tests of this slab with Cl, CO and an adatom, a finer k-mesh than the energies' moved an energy of adsorption by up to 0.008 eV (0.5%), a wider cell (where the site was the same) by 0.005 eV (0.3%), and more held layers by 0.05 eV (3.1%), where the percentages are of those energies' mean size.", "method": "Plane-wave PAW DFT. rev-vdW-DF2 made the structures and vibrations, from starts that learned potentials proposed, and r²SCAN+rVV10, optB88-vdW and RPBE are single points on those structures. optB88-vdW is close kin to rev-vdW-DF2, so their agreement shows little, and RPBE has no dispersion, so it binds large fragments too weakly. A star marks what is adsorbed. Each fragment is alone in its cell on a clean face, where a film that grows is crowded and rough. Energies are electronic, with no zero-point energy unless they say so. The slab is Mo48Si24, with its lowest 32 atoms held, in a cell of 1.35 nm² by 22.5 Å, with a dipole correction. Its k-mesh is 2×2 shifted for structures and 3×3 shifted for energies, which are extrapolated from a Gaussian smearing of 0.2 eV. Each energy had a search for lower electronic states. rev-vdW-DF2's also tested for a magnet, and the other methods have spin only where it found one. Free molecules and solids were relaxed in rev-vdW-DF2 too, in cells and meshes of their own, and each method has one cutoff for them and the slab. Atoms count as bonded within 1.22 times the sum of their covalent radii plus 0.1 Å, and hollows of different stacking aren't told apart. Wavenumbers are with the slab held still, so by the reduced mass the stretch of a bond to one of its atoms is too low, by up to about half where that atom is much the lighter.", "search": "The learned potential PET-MAD relaxed 40 starts, which were made by docking it at random sites. It then tried 16 changes to the lowest. Another learned potential relaxed 96 more starts. DFT relaxed 5 of the proposed structures.", "known_errors": ["Against 9 binding energies of H, O and small molecules on Ru, Rh and Ir, derived from measurements, the mean absolute error was 0.33 eV (29% of the mean size) in rev-vdW-DF2, 0.49 (43%) in r²SCAN+rVV10, 0.33 (29%) in optB88-vdW and 0.29 (25%) in RPBE. In rev-vdW-DF2, all of them were too strong. RPBE's error is mostly that of NH₃ and two alkanes, which it binds too weakly or not at all. In rev-vdW-DF2, 7 differences between them of over 0.2 eV (0.61 on average) were 25% off, and 100% had the right sign. So rev-vdW-DF2 missed our pass mark (0.2 eV and 25%, with differences under 50% off and 85% right in sign). Trends between faces are barely tested. No measured case had a halogen, a precursor or a large ligand, or was on Mo or a compound.", "A random 75 early fragments were searched again, about three times as hard and from another seed. In rev-vdW-DF2 that found a state over 0.1 eV lower (3% of a mean formation energy) in 6 of them, by at most 0.8 eV. The larger ones among them had had about 50 to 65 starts on PET-MAD, where later ones have 112."], "first_starts_that_became_something_else_on_PET-MAD": {"SiH* + Cl*": 2, "Cl* + H* + Si*": 1}, "formation_energy_eV": {"reaction": "SiH4(g) + HCl(g) → SiHCl* + 2 H2(g)", "rev-vdW-DF2": -1.8, "r²SCAN+rVV10": -1.87, "optB88-vdW": -1.71, "RPBE": -1.28, "range": "0.59 eV, 35% of their mean size (0.16 eV without RPBE)", "signs": "agree"}, "in_rev-vdW-DF2": {"bonded": "Si to 2 Mo and 2 Si; H to 1 Mo", "bonds_to_the_slab_Å": {"Si1–Si(s)": [2.41, 2.77], "Si1–Mo(s)": [2.44, 2.58], "H2–Mo(s)": [1.83]}, "own_bonds_Å": {"Si1–H2": 1.71, "Si1–Cl3": 2.07}, "bader_charge_e": -0.25, "bader_charges_e": {"Si1": 0.99, "H2": -0.52, "Cl3": -0.72}, "work_function_eV": {"clean": 4.7, "with_it": 4.83}, "d_band_centre_of_the_bonded_atoms_when_clean_eV": -0.28, "largest_move_of_a_slab_atom_Å": 0.15, "wavenumbers_cm-1": "48 71 153 199 255 566 590 1114 1533", "poses_and_their_eV_above_it_on_the_structures_mesh": [["Si to 2 Mo and 2 Si; H to 1 Mo", 0.0], ["Si to 2 Mo and 1 Si; Cl to 1 Mo", 0.09], ["Si to 2 Mo and 2 Si; Cl to 1 Mo", 0.36]], "structure_Å": "Si1 0.00 0.00 1.43; H2 -1.68 0.25 1.36; Cl3 -0.03 -0.13 3.50; Mo(s) -1.75 0.11 -0.46; Mo(s) 1.42 0.41 -0.51; Si(s) -0.12 -1.94 0.01; Si(s) -0.22 2.35 -0.01"}, "doubts": ["Some of these results are doubtful; see the notes after them."], "notes_on_the_results": {"doubts": ["In DFT 1 of its 5 starts didn't stay whole, and the lowest of those became SiCl* + H*, so this minimum may be a high and short-lived one, whose energy is no guide to how strongly the face binds it."]}, "run_times": ["a search for a fragment's poses with the learned potential PET-MAD (75 atoms): 201 s on 16 vCPUs (AMD EPYC).", "relaxations with a learned potential, and not DFT (75 atoms): 7 s on one shared H100.", "rev-vdW-DF2 relaxation of a slab, 6 runs (72 to 75 atoms): 31 to 149 s each on 16 vCPUs (AMD EPYC).", "rev-vdW-DF2 single point on a slab, with a search for lower electronic states, 4 runs (72 to 75 atoms): 19 to 411 s each on 16 vCPUs (AMD EPYC, Intel Xeon).", "r²SCAN+rVV10 single point on a slab, with a search for lower electronic states, 2 runs (72 to 75 atoms): 95 to 205 s each on 16 vCPUs (AMD EPYC).", "optB88-vdW single point on a slab, with a search for lower electronic states, 2 runs (72 to 75 atoms): 30 to 66 s each on 16 vCPUs (AMD EPYC).", "RPBE single point on a slab, with a search for lower electronic states, 2 runs (72 to 75 atoms): 39 to 46 s each on 16 vCPUs (AMD EPYC).", "rev-vdW-DF2 force constants of an adsorbate by finite differences in the DFT code (75 atoms): 269 s on 16 vCPUs (AMD EPYC)."]}